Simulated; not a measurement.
{"formula": "Mg30CoFeO32", "space_group": "P4/mmm", "property": "refractive index and optical absorption", "method": {"name": "r²SCAN+U by independent particles, moved to HSE06's gap, without excitons, local fields, phonons or spin–orbit coupling", "program": "dft", "known_error": "We have no test on magnets, and in our tests on 54 other crystals with direct gaps over 1.2 eV, it missed the refractive index measured below the gap by 3% on average."}, "notes": ["In a magnet one shift for all transitions is crude, and those within an ion's own shell, which colour many such crystals, are missing.", "The onsets share the error of HSE06's gap. In our tests on 44 magnetic insulators of 3d metals, HSE06 missed the measured gap, mostly an edge of absorption, by 0.7 eV on average, and was usually too wide.", "The remaining notes are on the crystal's structure and ground state.", "In our tests on oxides, the gap in r²SCAN with a U missed measured ones by 0.5 eV on average, and was about as often too wide as too narrow.", "r²SCAN+U can choose the wrong magnetic order, or give one to a crystal that really has none."], "caution": "The crystal's structure or ground state is in some doubt; see the notes after the results.", "structure": {"cell": {"a": 8.42, "c": 8.429}, "sites": [["Mg", "1a", 0, 0, 0], ["Mg", "1b", 0, 0, 0.5], ["Mg", "2e", 0, 0.5, 0.5], ["Mg", "2f", 0, 0.5, 0], ["Mg", "4j", 0.2503, 0.2503, 0], ["Mg", "4k", 0.2494, 0.2494, 0.5], ["Mg", "8s", 0.2501, 0, 0.2498], ["Mg", "8t", 0.25, 0.5, 0.2493], ["Co", "1c", 0.5, 0.5, 0], ["Fe", "1d", 0.5, 0.5, 0.5], ["O", "2g", 0, 0, 0.2501], ["O", "2h", 0.5, 0.5, 0.2459], ["O", "4i", 0, 0.5, 0.2501], ["O", "4l", 0.2496, 0, 0], ["O", "4m", 0.2497, 0, 0.5], ["O", "4n", 0.2459, 0.5, 0], ["O", "4o", 0.2466, 0.5, 0.5], ["O", "8r", 0.2504, 0.2504, 0.2501]], "relaxed_in": "r²SCAN+U (U = 2.3 eV on Co and 2.5 eV on Fe)", "starting_structure": "a calculated one from the Materials Project"}, "values": {"refractive_index_at_long_wavelengths": 1.73, "electronic_permittivity": 2.98, "refractive_index_at_589_nm": 1.75, "refractive_index_at_589_nm_by_polarisation": {"across c": 1.74, "along c": 1.75}, "birefringence_at_long_wavelengths": 0.01, "birefringence_at_589_nm": 0.012, "abbe_number": 56, "onset_of_direct_absorption_at_1_per_μm_eV": 4.9, "onset_above_band_gap_eV": 1.65, "onset_of_direct_absorption_at_10_per_μm_eV": 5.32, "direct_absorption_at_589_nm_per_μm": 0, "efficiency_of_an_ideal_solar_cell_0.5_μm_thick_by_direct_absorption_percent": 0.0}, "ground_state": {"method": "r²SCAN+U", "program": "dft", "energy_above_hull_meV_per_atom": 6, "magnetic_order": "ferrimagnetic", "kind_of_order_is_decided_in_this_method": false}, "notes_on_the_results": {"notes": ["Every transition is moved up by 0.62 eV, which makes the least direct gap 3.86 eV, as in HSE06. The band gap in HSE06 is 3.25 eV, and without phonons nothing is absorbed between the two. The calculated cell is nearly 32 copies of a smaller one, whose bands it folds together, so the least direct gap here may be an indirect gap of that smaller cell.", "The transition across r²SCAN+U's least direct gap, at Γ in this cell's folded zone, is forbidden or nearly so: its Kane energy 2|p|²/m is under 0.01 eV. The first transition at that point whose mean Kane energy is 1 eV or more lies 2.33 eV higher.", "Direct absorption that is under 1 per μm, but can still matter in a thick piece, begins at the least direct gap of 3.86 eV.", "Some polarisation reaches 1 per μm at 4.07 eV, and each has done so by 5.24 eV. But they don't all reach it at once until 6.01 eV. By axis, it is first reached at 5.89 eV across c and 4.88 eV along c.", "Up to 11 eV, the mean ε₂, smoothed by 0.1 eV, has peaks of 0.33 at 5.3 eV and 3.1 at 10.3 eV.", "The remaining notes are on the crystal's structure and ground state.", "The lowest calculated mixture of competing phases rests on the fitted energy of Co, with which that metal's compounds are usually off by 0.1 eV for each of its atoms, and seldom by over 0.3. Alloys and other metal-rich compounds of Co are left out in r²SCAN+U, and one of them might lower the mixture.", "The magnetic order is undecided, since the lowest states are too close to rank with confidence."]}, "run_times": {"this_property": ["HSE06 single point with band energies (64 atoms, 12 k-points, bands at 4 k-points, spin-polarised): 5.9 min on 32 vCPUs (Intel Xeon).", "r²SCAN+U single point with independent-particle optics (64 atoms, 96 k-points, 48-point k-mesh for the optics, 422 bands, k·p interpolation between the k-points, spin-polarised): 4.7 min on 16 vCPUs (Intel Xeon).", "r²SCAN+U single point with independent-particle optics (64 atoms, 96 k-points, 1 k-point for the optics, 98 empty bands, spin-polarised): 7.5 min on 16 vCPUs (Intel Xeon).", "Together these used 6.4 vCPU-hours."]}}